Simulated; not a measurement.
{"formula": "CuN4H12I4", "space_group": "C2/m", "property": "phonon spectrum", "method": {"name": "harmonic phonons by finite displacements in r²SCAN+rVV10", "program": "Our DFT code for the forces and phonopy 4.13 for the interpolation, with our own scripts for the force constants and sums", "known_error": "In our tests of r²SCAN, 11 of 136 crystals with a measured structure had an imaginary mode, and in 7 crystals whose lowest mode was at 20i to 73i cm⁻¹, VASP's lay within 9 cm⁻¹ of it."}, "notes": ["The LO–TO splitting is from Born charges and ε∞ found by perturbation theory in our DFT code with PBEsol+U, on the crystal as relaxed in PBEsol+U, with a U of 7 eV on Cu, so the longitudinal modes and the highest frequency are less sure than the rest.", "The optical frequencies at Γ are without the shift of the longitudinal modes.", "The zone's boundary is listed only where a wave doubles the cell.", "The low modes, which move whole molecules or free atoms against one another, weren't tested against measurement.", "A negative frequency is an imaginary one.", "Wavevectors q are in the reciprocal axes of the conventional cell.", "The values leave out spin–orbit coupling.", "The remaining notes are on the crystal's structure and ground state.", "r²SCAN binds monovalent Cu in halides too weakly against divalent Cu and the metal, by 0.3 to 0.5 eV for each Cu atom in our tests against measurement. So it makes the real CuCl, CuBr and CuI unstable, and halides with less Cu too stable.", "Without a U, the gap in r²SCAN+rVV10 of a compound with moments on an open d shell can be several times too narrow.", "With spin–orbit coupling a gap in r²SCAN+rVV10 is usually too narrow, so it needn't be nearer the real one than the gap without.", "r²SCAN+rVV10 can choose the wrong magnetic order, or give one to a crystal that really has none."], "caution": "Some of these results are doubtful; see the notes after them.", "values": {"has_imaginary_modes": null, "highest_frequency_cm-1": 3486, "optical_frequencies_at_gamma_cm-1": [32, 43, 48, 48, 56, 64, 65, 70, 80, 83, 83, 105, 112, 128, 138, 139, 144, 145, 148, 154, 180, 234, 247, 280, 296, 420, 423, 430, 591, 594, 605, 613, 680, 686, 699, 749, 1257, 1260, 1270, 1295, 1615, 1615, 1626, 1629, 1632, 1636, 1644, 1653, 3355, 3356, 3359, 3366, 3445, 3445, 3449, 3450, 3471, 3472, 3473, 3474], "highest_longitudinal_frequency_at_gamma_cm-1": 3486, "frequencies_at_zone_boundary_cm-1": {"q = (1, 0, 0)": [-7, 37, 39, 40, 45, 52, 56, 58, 70, 71, 76, 78, 79, 84, 103, 112, 126, 132, 135, 141, 143, 156, 161, 181, 234, 247, 284, 296, 421, 422, 430, 591, 592, 607, 608, 660, 690, 698, 747, 1247, 1271, 1278, 1304, 1615, 1617, 1628, 1631, 1632, 1637, 1641, 1658, 3355, 3355, 3361, 3366, 3445, 3445, 3449, 3456, 3471, 3472, 3474, 3475], "q = (1/2, 1/2, 1/2)": [18, 26, 39, 39, 50, 52, 58, 59, 68, 71, 73, 76, 82, 84, 104, 114, 127, 134, 137, 140, 146, 150, 157, 182, 234, 247, 280, 297, 420, 422, 430, 592, 594, 604, 613, 668, 689, 697, 747, 1254, 1265, 1274, 1295, 1616, 1618, 1630, 1631, 1633, 1634, 1645, 1651, 3356, 3356, 3359, 3370, 3446, 3447, 3448, 3449, 3471, 3471, 3474, 3477], "q = (1/2, 1/2, 0)": [21, 22, 32, 43, 46, 48, 55, 61, 65, 69, 71, 78, 86, 94, 102, 113, 127, 135, 137, 142, 149, 150, 155, 181, 235, 248, 280, 296, 420, 423, 430, 592, 595, 603, 612, 675, 689, 700, 748, 1255, 1267, 1275, 1293, 1616, 1617, 1626, 1630, 1632, 1638, 1643, 1653, 3356, 3356, 3360, 3366, 3446, 3447, 3448, 3452, 3471, 3472, 3474, 3474], "q = (0, 0, 1/2)": [24, 27, 28, 29, 39, 40, 53, 65, 65, 68, 69, 76, 84, 89, 100, 112, 129, 136, 138, 140, 147, 152, 158, 183, 234, 248, 281, 296, 419, 422, 430, 592, 592, 605, 613, 689, 692, 700, 746, 1247, 1267, 1279, 1288, 1615, 1617, 1623, 1633, 1634, 1637, 1647, 1652, 3355, 3355, 3360, 3369, 3445, 3445, 3450, 3453, 3471, 3472, 3473, 3476], "q = (1, 0, 1/2)": [24, 36, 41, 45, 53, 53, 56, 57, 61, 68, 69, 78, 87, 90, 100, 114, 127, 129, 132, 139, 142, 153, 154, 189, 234, 248, 281, 296, 420, 422, 430, 591, 594, 604, 608, 664, 687, 697, 748, 1257, 1263, 1271, 1304, 1616, 1618, 1627, 1631, 1632, 1634, 1648, 1653, 3354, 3356, 3361, 3369, 3445, 3445, 3449, 3451, 3471, 3471, 3473, 3482]}, "dispersion_cm-1": {"(ζ, 0, 0)": {"ζ = 0": [0, 0, 0, 42, 43, 48, 54, 56, 64, 65, 77, 80, 83, 100, 105, 112, 128, 138, 139, 145, 148, 152, 154, 180, 234, 249, 280, 296, 420, 424, 430, 591, 594, 605, 613, 686, 687, 702, 749, 1257, 1260, 1270, 1295, 1615, 1615, 1626, 1629, 1632, 1636, 1644, 1653, 3355, 3356, 3361, 3366, 3445, 3445, 3449, 3456, 3471, 3472, 3473, 3474], "ζ = 1/2*": [19, 20, 27, 39, 46, 49, 51, 60, 64, 67, 72, 80, 84, 97, 104, 114, 125, 135, 136, 145, 146, 155, 157, 181, 234, 248, 281, 296, 420, 423, 430, 591, 592, 604, 613, 676, 688, 700, 748, 1251, 1267, 1275, 1299, 1615, 1616, 1626, 1630, 1632, 1636, 1643, 1655, 3355, 3356, 3361, 3366, 3445, 3446, 3449, 3455, 3471, 3472, 3474, 3475], "ζ = 1": [-7, 37, 39, 40, 45, 52, 56, 58, 70, 71, 76, 78, 79, 84, 103, 112, 126, 132, 135, 141, 143, 156, 161, 181, 234, 247, 284, 296, 421, 422, 430, 591, 592, 607, 608, 660, 690, 698, 747, 1247, 1271, 1278, 1304, 1615, 1617, 1628, 1631, 1632, 1637, 1641, 1658, 3355, 3355, 3361, 3366, 3445, 3445, 3449, 3456, 3471, 3472, 3474, 3475]}, "(0, ζ, 0)": {"ζ = 0": [0, 0, 0, 32, 43, 48, 48, 56, 64, 65, 70, 80, 83, 91, 105, 116, 128, 138, 139, 144, 148, 152, 154, 180, 236, 247, 280, 296, 420, 423, 431, 591, 596, 605, 613, 680, 687, 699, 749, 1257, 1270, 1270, 1295, 1615, 1617, 1626, 1629, 1632, 1637, 1644, 1653, 3355, 3358, 3359, 3366, 3445, 3449, 3450, 3456, 3472, 3472, 3473, 3474], "ζ = 1/2*": [21, 29, 34, 42, 45, 47, 52, 55, 65, 70, 75, 77, 82, 89, 102, 110, 130, 134, 138, 143, 144, 151, 155, 181, 235, 247, 281, 296, 420, 423, 431, 591, 596, 605, 609, 671, 689, 698, 748, 1253, 1272, 1274, 1296, 1616, 1618, 1627, 1629, 1632, 1638, 1643, 1654, 3356, 3357, 3359, 3366, 3446, 3447, 3448, 3455, 3471, 3472, 3474, 3474], "ζ = 1": [-7, 37, 39, 40, 45, 52, 56, 58, 70, 71, 76, 78, 79, 84, 103, 112, 126, 132, 135, 141, 143, 156, 161, 181, 234, 247, 284, 296, 421, 422, 430, 591, 592, 607, 608, 660, 690, 698, 747, 1247, 1271, 1278, 1304, 1615, 1617, 1628, 1631, 1632, 1637, 1641, 1658, 3355, 3355, 3361, 3366, 3445, 3445, 3449, 3456, 3471, 3472, 3474, 3475]}, "(0, 0, ζ)": {"ζ = 0": [0, 0, 0, 42, 43, 48, 56, 59, 64, 65, 71, 80, 83, 105, 107, 112, 128, 138, 139, 145, 146, 148, 154, 187, 234, 249, 280, 296, 420, 423, 430, 591, 594, 605, 613, 680, 686, 702, 749, 1257, 1260, 1270, 1295, 1615, 1615, 1626, 1629, 1632, 1636, 1644, 1653, 3355, 3356, 3366, 3367, 3445, 3445, 3449, 3455, 3471, 3472, 3473, 3479], "ζ = 5/24*": [-8, 12, 27, 39, 42, 50, 50, 59, 64, 68, 69, 83, 83, 95, 102, 115, 125, 138, 139, 142, 146, 151, 157, 183, 234, 248, 281, 296, 419, 423, 430, 592, 593, 605, 613, 683, 688, 702, 748, 1252, 1264, 1273, 1293, 1614, 1617, 1624, 1632, 1633, 1636, 1645, 1653, 3354, 3356, 3363, 3369, 3445, 3445, 3450, 3454, 3471, 3472, 3473, 3478], "ζ = 1/4": [7, 14, 21, 40, 47, 48, 54, 63, 64, 69, 71, 78, 84, 94, 102, 113, 129, 138, 138, 142, 146, 152, 158, 183, 234, 248, 281, 296, 420, 423, 430, 591, 593, 606, 613, 681, 689, 701, 747, 1250, 1265, 1274, 1292, 1614, 1617, 1625, 1632, 1633, 1636, 1645, 1653, 3355, 3355, 3361, 3369, 3445, 3445, 3450, 3454, 3471, 3472, 3473, 3477], "ζ = 1/2": [24, 27, 28, 29, 39, 40, 53, 65, 65, 68, 69, 76, 84, 89, 100, 112, 129, 136, 138, 140, 147, 152, 158, 183, 234, 248, 281, 296, 419, 422, 430, 592, 592, 605, 613, 689, 692, 700, 746, 1247, 1267, 1279, 1288, 1615, 1617, 1623, 1633, 1634, 1637, 1647, 1652, 3355, 3355, 3360, 3369, 3445, 3445, 3450, 3453, 3471, 3472, 3473, 3476]}}, "density_of_states": {"bin_width_cm-1": 200, "percent_of_modes": [38, 6, 8, 10, 0, 0, 6, 0, 13, 0, 0, 0, 0, 0, 0, 0, 6, 13], "percent_imaginary": "<0.1"}, "mean_frequency_cm-1": null, "zero_point_energy_meV_per_atom": null, "vibrational_entropy_J_per_K_mol_atoms": null, "isochoric_heat_capacity_J_per_K_mol_atoms": null}, "structure": {"cell": {"a": 11.81, "b": 8.773, "c": 6.522, "beta": 111.86}, "sites": [["Cu", "2a", 0, 0, 0], ["N", "8j", 0.093, 0.1657, 0.2115], ["H", "8j", 0.036, 0.2513, 0.2187], ["H", "8j", 0.1358, 0.1285, 0.3701], ["H", "8j", 0.1584, 0.2149, 0.166], ["I", "4i", 0.1992, 0, 0.7814], ["I", "4i", 0.4077, 0, 0.2825]], "relaxed_in": "r²SCAN+rVV10", "starting_structure": "a calculated one from the Materials Project"}, "ground_state": {"method": "r²SCAN+rVV10", "program": "our DFT code", "energy_above_hull_meV_per_atom": 53, "magnetic_order": "ferromagnetic", "kind_of_order_is_decided_in_this_method": false}, "notes_on_the_results": {"notes": ["The force constants are from frozen waves at 6 distinct wavevectors, on a superlattice that is at least 13 Å across. One more wave was calculated, where the interpolation was imaginary.", "It isn't settled whether any mode is imaginary. The lowest calculated mode is 7i cm⁻¹ at the zone-boundary point q = (1, 0, 0). That mode's stiffness is within the calculation's noise of zero. It has 82% of its kinetic energy on I. I moves furthest.", "The sums over the modes don't count as values, since they need every mode to be real, which is in doubt. With every imaginary mode taken as a real one of the same size, the sums over the zone give a mean frequency of 1095 cm⁻¹, a zero-point energy of 203.7 meV per atom, and at 298 K an entropy of 21.4 and a heat capacity of 13.2 J/(K·mol of atoms). The lowest gap in the spectrum runs from 117 to 124 cm⁻¹.", "The forces are those of its calculated ferromagnetic order at 0 K.", "The dispersion's lines are in the reciprocal axes of the conventional cell, and run from Γ up to the wave that doubles the primitive cell. A point with * is interpolated, which is least sure for the lowest branches, and can make a real mode imaginary. At ζ = 0 the longitudinal modes have their shift for that direction. A mode with * that lies below the lowest calculated one may be the interpolation's own error. Here the interpolation may well make the lowest modes too soft.", "The remaining notes are on the crystal's structure and ground state.", "The magnetic order is undecided, since the lowest states are too close to rank with confidence.", "The gap depends on the order: in r²SCAN+rVV10 and on the same k-points, another state, with opposed spins and no net moment, has a gap that is 0.06 eV wider."]}, "run_times": {"this_property": ["Our DFT code, r²SCAN+rVV10 single point, 175 runs (spin-polarised): from 15 s (21 atoms, 96 k-points) to 99 s (84 atoms, 24 k-points) on 16 vCPUs (AMD EPYC), summing to 2.4 h.", "Our DFT code, PBEsol+U single point, 4 runs (21 atoms, spin-polarised): from 7 s (24 k-points, light settings) to 11 s (30 k-points) on 4 vCPUs (AMD EPYC), summing to 36 s.", "Our DFT code, PBEsol+U search for the lowest filling of the orbitals, 2 runs (21 atoms, 12 k-points, spin-polarised, light settings): 7 to 8 s each on 4 vCPUs (AMD EPYC).", "Our DFT code, PBEsol+U relaxation, 2 runs (21 atoms, spin-polarised): 16 s (120 k-points, 2 steps) and 23 s (30 k-points, 13 steps) on 16 vCPUs (AMD EPYC).", "Our DFT code, PBEsol+U single point with band energies, 3 runs (21 atoms, 120 k-points, spin-polarised): from 13 s (bands at 15 k-points) to 24 s (bands at 90 k-points) on 16 vCPUs (AMD EPYC), summing to 51 s.", "Our DFT code, PBEsol+U DFPT permittivity and Born charges with their ground state (21 atoms, 48 k-points, further k-points of its own for the field's response, spin-polarised): 95 s on 16 vCPUs (AMD EPYC).", "phonopy, phonon spectrum and thermal properties from given force constants (21 atoms): 7 s on 4 vCPUs (AMD EPYC).", "phonopy, phonon density of states from given force constants (21 atoms): 3 s on 4 vCPUs (AMD EPYC).", "phonopy, phonon dispersion from given force constants (21 atoms): 2 s on 4 vCPUs (AMD EPYC).", "Together these used 39 vCPU-hours."]}}